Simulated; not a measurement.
{"material": "amorphous Al₀.₈Sc₀.₂O₁.₅ on monolayer WSe₂", "family": "amorphous insulators on monolayer channels", "design": {"channel": "WSe2", "host": "Al", "guest": "Sc", "share": 0.2, "nitrogen": 0}, "what": "one periodic stack of amorphous Al₀.₈Sc₀.₂O₁.₅ and monolayer WSe₂, with two interfaces", "formula": "Al45Sc11W12H8O88Se24", "method": "A stack is periodic, with one perfect trigonal prismatic sheet of 12 formula units between the two faces of a film of the insulator. The film was melted and quenched alone by the learned potential PET-MAD, with every mass set to 25 u, and four hydrogens on each face, which extra anions balance (two H₂O in an oxide). Restraints kept it within 21 Å, the anions apart, and each hydrogen on an anion near its face. That potential, with D3's dispersion, laid the sheet on the film and set the stack's height. Then r²SCAN+rVV10 relaxed its atoms for up to about eight steps at Γ, and r²SCAN at one other k-point lined up the sheet and the film's middle by the potentials at their atoms. The insulator's edges are medians over 6 cells of the glass alone, which PET-MAD quenched and r²SCAN relaxed. They are from PBE0 with 1/ε∞ of exact exchange, in one snapshot of PET-MAD's zero-point and 300 K vibrations. The sheet is cut from the 2H crystal, as r²SCAN+rVV10 relaxes that. Its edges are the free sheet's in HSE06, each moved as spin–orbit coupling moves r²SCAN's. The code is our DFT code, but for the crystal, the spin–orbit shifts and the glass's ε∞, which are VASP's.", "check_against_measurements": {"summary": "This method failed its check, against 20 barriers for holes by photoemission on MoS₂ and WS₂ of one or more layers. A change of insulator was 1.31 eV off (root mean square), where 0.5 was allowed and predicting no change gives 1.28. The values were 1.0 eV off, and the worst, one each of TiO₂ and ZnO, 2.5 eV. Three changes of channel on silica were 0.95 eV off, against 0.57. Six conduction edges by internal photoemission were from 0.4 eV too low to 1.4 eV too high. These figures are from before hydrogen was tethered to the anions in the melt. The channel's gap, which the barrier for electrons subtracts, is unchecked, as are the density, the permittivity and the bonds.", "properties": {}}, "caveats": ["The barriers rest on the dipoles of the film's faces, which the potential and the assumed amount of hydrogen set, and the standard errors leave that out. The potential feels no long-range field, and nothing keeps a film unpolarised. So a stack's barriers are for the film's middle, between faces whose own can differ by 2 eV. An insulator that is grown on a sheet may meet it quite differently, and its screening of the sheet's gap isn't included.", "A stack has a gap if r²SCAN gives it over 0.3 eV at its one k-point. The others are averaged in, and the mean is unsound if they are the majority.", "By our own rule, a cell is partly crystallised if its cations' strongest Bragg peak is over half a perfect crystal's. Glassy ones have 0.15 to 0.4 of it, and some lie between.", "The hybrid's gaps of these glasses can miss those of real films by about 2 eV either way. Silica's is 9.9 eV against a measured 8.9 (Afanas'ev and Stesmans, 2000).", "The quick quench leaves defects in some films, such as molecules of water, or silicon with under four anions."], "this_stack": {"electron_barrier_ev": 1.403, "hole_barrier_ev": 3.817, "r2scan_gap_at_one_k_point_ev": 2.288}, "mean_of_all_stacks": {"electron_barrier_ev": 1.637, "hole_barrier_ev": 3.582, "percent_with_a_gap": 100.0}, "partly_crystallised": false, "strongest_bragg_peak_of_the_cations": 0.188, "closest_pair_across_without_hydrogen": {"atoms": "Se–O", "angstrom": 3.0}, "hydrogens_on_no_anion": 0, "oxygens_with_two_or_more_hydrogens": 0, "quench_ps": 14.4, "structure_from_learned_potential": {"lattice_angstrom": [[11.424, 0.0, 0.0], [-5.712, 9.894, 0.0], [0.0, 0.0, 25.217]], "sites_fractional": [["W", 0.1616, 0.6439, 0.0669], ["Se", 0.8284, 0.3093, 0.0021], ["Se", 0.8273, 0.3102, 0.1325], ["W", 0.3274, 0.9769, 0.0668], ["Se", 0.9946, 0.6441, 0.0011], ["Se", 0.9944, 0.6431, 0.1325], ["W", 0.1608, 0.1437, 0.0668], ["Se", 0.8282, 0.8098, 0.0019], ["Se", 0.8264, 0.8094, 0.133], ["W", 0.3275, 0.4772, 0.0667], ["Se", 0.9936, 0.1435, 0.0011], ["Se", 0.9942, 0.1434, 0.1331], ["W", 0.4939, 0.8104, 0.0672], ["Se", 0.1609, 0.4771, 0.0009], ["Se", 0.1617, 0.4776, 0.1331], ["W", 0.4908, 0.3068, 0.0654], ["Se", 0.16, 0.9763, 0.001], ["Se", 0.1611, 0.9776, 0.133], ["W", 0.6599, 0.644, 0.0666], ["Se", 0.3256, 0.31, 1.0], ["Se", 0.3275, 0.3102, 0.1324], ["W", 0.8273, 0.9766, 0.0672], ["Se", 0.4941, 0.6443, 0.0007], ["Se", 0.4941, 0.6437, 0.1331], ["W", 0.6589, 0.142, 0.0672], ["Se", 0.3278, 0.8103, 0.0009], ["Se", 0.3275, 0.8108, 0.1331], ["W", 0.828, 0.4769, 0.0665], ["Se", 0.494, 0.1416, 0.0], ["Se", 0.4928, 0.1432, 0.1329], ["W", 0.9944, 0.8101, 0.0675], ["Se", 0.6608, 0.4767, 0.0003], ["Se", 0.6562, 0.4729, 0.1297], ["W", 0.9958, 0.3106, 0.0673], ["Se", 0.6611, 0.9765, 0.0012], ["Se", 0.6606, 0.9766, 0.1332], ["Al", 0.0065, 0.9053, 0.5487], ["O", 0.4879, 0.4945, 0.3838], ["Al", 0.638, 0.5048, 0.3834], ["O", 0.5655, 0.8049, 0.3779], ["O", 0.0945, 0.4859, 0.645], ["Al", 0.7999, 0.8354, 0.839], ["O", 0.2623, 0.7397, 0.8095], ["O", 0.2254, 0.3203, 0.3712], ["O", 0.6345, 0.367, 0.4161], ["O", 0.9978, 0.5987, 0.8694], ["O", 0.907, 0.2655, 0.7138], ["Al", 0.1038, 0.373, 0.3753], ["O", 0.2151, 0.8024, 0.3612], ["Al", 0.4375, 0.7978, 0.5788], ["O", 0.4449, 0.8666, 0.5174], ["O", 0.7968, 0.9789, 0.6804], ["O", 0.6969, 0.4025, 0.5533], ["Al", 0.4079, 0.2667, 0.7988], ["Sc", 0.7415, 0.0518, 0.6178], ["Sc", 0.8895, 0.5434, 0.2958], ["Al", 0.505, 0.835, 0.6908], ["O", 0.6697, 0.1162, 0.5357], ["Sc", 0.3817, 0.9545, 0.8125], ["O", 0.6414, 0.2396, 0.7204], ["Sc", 0.5231, 0.1595, 0.3886], ["Al", 0.2214, 0.1437, 0.7147], ["O", 0.3572, 0.5764, 0.4512], ["Al", 0.0701, 0.104, 0.6143], ["O", 0.7435, 0.658, 0.8373], ["O", 0.169, 0.5474, 0.3603], ["Al", 0.7899, 0.3727, 0.4079], ["O", 0.9572, 0.2104, 0.5257], ["Al", 0.1287, 0.695, 0.5414], ["O", 0.8475, 0.3326, 0.2738], ["O", 0.8969, 0.5879, 0.4697], ["O", 0.3287, 0.1138, 0.4032], ["O", 0.5298, 0.9222, 0.6296], ["O", 0.731, 0.8972, 0.583], ["O", 0.4928, 0.1983, 0.6222], ["Al", 0.7458, 0.5648, 0.7012], ["O", 0.1287, 0.0181, 0.346], ["O", 0.0172, 0.8067, 0.4142], ["Al", 0.8807, 0.7271, 0.458], ["O", 0.9928, 0.5219, 0.5539], ["O", 0.1783, 0.6546, 0.4787], ["Sc", 0.0743, 0.6589, 0.4115], ["O", 0.0471, 0.1068, 0.4344], ["O", 0.5057, 0.9041, 0.753], ["Al", 0.3666, 0.5008, 0.5872], ["Sc", 0.8961, 0.0878, 0.7441], ["O", 0.0973, 0.8261, 0.5369], ["O", 0.17, 0.9003, 0.8365], ["O", 0.8592, 0.8194, 0.5087], ["O", 0.12, 0.0995, 0.5442], ["Sc", 0.6774, 0.2076, 0.8049], ["O", 0.7574, 0.0773, 0.7956], ["O", 0.8089, 0.6054, 0.2297], ["O", 0.8492, 0.7389, 0.6885], ["Al", 0.7764, 0.8236, 0.6445], ["Al", 0.4796, 0.5743, 0.7025], ["O", 0.5314, 0.9775, 0.853], ["O", 0.479, 0.4241, 0.8271], ["Al", 0.6213, 0.4839, 0.5889], ["O", 0.9585, 0.9265, 0.6142], ["Al", 0.9731, 0.8698, 0.3573], ["O", 0.7178, 0.2318, 0.3661], ["O", 0.1215, 0.5098, 0.7506], ["O", 0.4784, 0.6701, 0.5673], ["Sc", 0.4624, 0.7876, 0.4444], ["O", 0.2781, 0.2883, 0.467], ["Al", 0.1038, 0.2189, 0.4907], ["O", 0.2331, 0.1554, 0.7978], ["Al", 0.1037, 0.7258, 0.8275], ["Al", 0.258, 0.9752, 0.3566], ["Al", 0.2042, 0.1642, 0.3994], ["Sc", 0.0202, 0.3662, 0.5827], ["Al", 0.1077, 0.9884, 0.7996], ["O", 0.0961, 0.1904, 0.724], ["O", 0.6287, 0.4442, 0.6559], ["Al", 0.8112, 0.1731, 0.4903], ["Al", 0.0245, 0.7927, 0.7064], ["O", 0.7673, 0.2535, 0.6194], ["Sc", 0.345, 0.1943, 0.5704], ["Al", 0.7936, 0.1847, 0.3172], ["O", 0.3452, 0.4771, 0.6576], ["Al", 0.5063, 0.0326, 0.5], ["O", 0.9365, 0.9478, 0.7987], ["O", 0.0957, 0.7407, 0.6603], ["O", 0.4077, 0.7839, 0.2935], ["Al", 0.8468, 0.4631, 0.516], ["O", 0.8491, 0.9127, 0.377], ["O", 0.3269, 0.713, 0.6943], ["O", 0.6556, 0.7497, 0.2823], ["O", 0.7802, 0.0635, 0.4403], ["Al", 0.7481, 0.672, 0.2823], ["O", 0.7355, 0.305, 0.8806], ["Al", 0.1863, 0.6627, 0.6513], ["Al", 0.9035, 0.08, 0.398], ["O", 0.6336, 0.7804, 0.8132], ["O", 0.129, 0.9612, 0.7295], ["Al", 0.3505, 0.4304, 0.4216], ["Al", 0.9121, 0.4234, 0.8662], ["Sc", 0.1114, 0.3616, 0.6962], ["Al", 0.2892, 0.6445, 0.7614], ["O", 0.4097, 0.5887, 0.7647], ["Al", 0.5301, 0.2749, 0.6844], ["O", 0.0105, 0.6883, 0.7656], ["O", 0.6252, 0.7833, 0.4746], ["O", 0.4985, 0.0065, 0.4326], ["O", 0.9959, 0.3428, 0.8894], ["O", 0.8575, 0.3934, 0.7987], ["O", 0.8524, 0.4875, 0.7015], ["Al", 0.205, 0.5146, 0.4843], ["O", 0.0934, 0.3706, 0.4475], ["Al", 0.6097, 0.9211, 0.8085], ["O", 0.6918, 0.0194, 0.2997], ["O", 0.7036, 0.659, 0.587], ["Al", 0.2455, 0.6918, 0.3171], ["O", 0.9181, 0.5066, 0.372], ["O", 0.7028, 0.519, 0.3193], ["O", 0.6108, 0.5585, 0.7383], ["Al", 0.9684, 0.5157, 0.7542], ["O", 0.1037, 0.6368, 0.2708], ["Al", 0.6939, 0.7937, 0.41], ["Al", 0.5816, 0.842, 0.3068], ["O", 0.0196, 0.221, 0.6271], ["O", 0.4144, 0.0459, 0.321], ["O", 0.4659, 0.1466, 0.528], ["O", 0.2284, 0.1469, 0.641], ["Al", 0.7962, 0.3127, 0.6863], ["O", 0.4, 0.2602, 0.7245], ["Al", 0.5638, 0.5888, 0.8034], ["O", 0.2125, 0.4441, 0.5479], ["O", 0.824, 0.3302, 0.4722], ["O", 0.9497, 0.2216, 0.3534], ["O", 0.2592, 0.7175, 0.5876], ["O", 0.5883, 0.739, 0.6769], ["Al", 0.677, 0.762, 0.5387], ["O", 0.4462, 0.403, 0.571], ["O", 0.4803, 0.1623, 0.8095], ["O", 0.7391, 0.6661, 0.4157], ["Al", 0.621, 0.2254, 0.5747], ["O", 0.9175, 0.7499, 0.3079], ["O", 0.8132, 0.916, 0.8981], ["H", 0.8603, 0.3212, 0.2367], ["H", 0.437, 0.9824, 0.3044], ["H", 0.7413, 0.5352, 0.2075], ["H", 0.1229, 0.6854, 0.2377], ["H", 0.8734, 0.0119, 0.8988], ["H", 0.6994, 0.2559, 0.9131], ["H", 0.0926, 0.3893, 0.8894], ["H", 0.7846, 0.6069, 0.8493]]}, "structure_after_r2scan": {"lattice_angstrom": [[11.424, 0.0, 0.0], [-5.712, 9.894, 0.0], [0.0, 0.0, 25.217]], "sites_fractional": [["W", 0.1469, 0.5941, 0.068], ["Se", 0.8136, 0.2598, 0.003], ["Se", 0.8134, 0.2605, 0.1343], ["W", 0.3129, 0.9273, 0.0678], ["Se", 0.9797, 0.5936, 0.0018], ["Se", 0.9807, 0.5945, 0.1342], ["W", 0.1465, 0.0942, 0.068], ["Se", 0.813, 0.7606, 0.0016], ["Se", 0.8134, 0.7635, 0.1336], ["W", 0.3142, 0.428, 0.0684], ["Se", 0.9808, 0.0958, 0.002], ["Se", 0.9797, 0.0937, 0.1343], ["W", 0.4802, 0.7612, 0.0681], ["Se", 0.148, 0.4279, 0.0022], ["Se", 0.1478, 0.4283, 0.1348], ["W", 0.478, 0.2586, 0.0675], ["Se", 0.1457, 0.9271, 0.0016], ["Se", 0.1462, 0.9271, 0.1342], ["W", 0.6467, 0.5952, 0.068], ["Se", 0.3126, 0.2608, 0.0015], ["Se", 0.3129, 0.2602, 0.1343], ["W", 0.8128, 0.9283, 0.0674], ["Se", 0.4802, 0.5947, 0.0017], ["Se", 0.4806, 0.5949, 0.1346], ["W", 0.6451, 0.0928, 0.0684], ["Se", 0.3132, 0.7606, 0.0016], ["Se", 0.3133, 0.7612, 0.1343], ["W", 0.8137, 0.4277, 0.0682], ["Se", 0.4796, 0.0932, 0.0013], ["Se", 0.4785, 0.0931, 0.1344], ["W", 0.9792, 0.7605, 0.068], ["Se", 0.6464, 0.4274, 0.0018], ["Se", 0.6438, 0.4249, 0.1326], ["W", 0.9815, 0.2616, 0.0685], ["Se", 0.6458, 0.9276, 0.0014], ["Se", 0.6466, 0.9271, 0.1346], ["Al", 0.011, 0.9197, 0.5484], ["O", 0.4903, 0.5026, 0.3847], ["Al", 0.6416, 0.5161, 0.3846], ["O", 0.5681, 0.8161, 0.378], ["O", 0.0974, 0.4991, 0.6447], ["Al", 0.8056, 0.8443, 0.8386], ["O", 0.2689, 0.7554, 0.8085], ["O", 0.227, 0.3316, 0.3713], ["O", 0.6386, 0.3784, 0.4171], ["O", 0.0059, 0.6088, 0.8672], ["O", 0.912, 0.2774, 0.7126], ["Al", 0.1057, 0.3848, 0.3753], ["O", 0.2189, 0.8145, 0.3611], ["Al", 0.4398, 0.8099, 0.5782], ["O", 0.4485, 0.8791, 0.5168], ["O", 0.8018, 0.9923, 0.6796], ["O", 0.6997, 0.415, 0.5525], ["Al", 0.4116, 0.2799, 0.7983], ["Sc", 0.7436, 0.0637, 0.6177], ["Sc", 0.8913, 0.551, 0.2947], ["Al", 0.5076, 0.8483, 0.6902], ["O", 0.6724, 0.129, 0.5352], ["Sc", 0.3866, 0.9691, 0.8127], ["O", 0.6456, 0.2509, 0.7196], ["Sc", 0.5244, 0.1725, 0.3886], ["Al", 0.2266, 0.1562, 0.7147], ["O", 0.3597, 0.5882, 0.4508], ["Al", 0.0747, 0.1175, 0.615], ["O", 0.7465, 0.6667, 0.8346], ["O", 0.172, 0.5594, 0.3606], ["Al", 0.7926, 0.3823, 0.4074], ["O", 0.9598, 0.2222, 0.5257], ["Al", 0.1314, 0.7084, 0.5409], ["O", 0.8476, 0.3419, 0.2734], ["O", 0.9022, 0.6025, 0.4694], ["O", 0.3292, 0.1247, 0.4033], ["O", 0.5322, 0.9348, 0.629], ["O", 0.734, 0.9103, 0.5825], ["O", 0.4966, 0.2102, 0.6215], ["Al", 0.7497, 0.577, 0.7006], ["O", 0.1305, 0.0292, 0.3452], ["O", 0.0191, 0.8179, 0.4124], ["Al", 0.8857, 0.7416, 0.4576], ["O", 0.9958, 0.5356, 0.5536], ["O", 0.1814, 0.6675, 0.4783], ["Sc", 0.0766, 0.67, 0.4109], ["O", 0.0488, 0.1185, 0.4344], ["O", 0.5112, 0.9196, 0.752], ["Al", 0.3695, 0.5133, 0.5867], ["Sc", 0.9014, 0.1008, 0.7438], ["O", 0.102, 0.8409, 0.5357], ["O", 0.1756, 0.9143, 0.8361], ["O", 0.8638, 0.8337, 0.5082], ["O", 0.1235, 0.1135, 0.5444], ["Sc", 0.6806, 0.2185, 0.8061], ["O", 0.7625, 0.0905, 0.7945], ["O", 0.7998, 0.602, 0.2298], ["O", 0.8529, 0.7514, 0.6879], ["Al", 0.7798, 0.8362, 0.6438], ["Al", 0.4833, 0.5879, 0.7019], ["O", 0.5404, 0.9954, 0.8512], ["O", 0.4817, 0.4374, 0.8262], ["Al", 0.6247, 0.4965, 0.5883], ["O", 0.9622, 0.9402, 0.6138], ["Al", 0.9744, 0.88, 0.3553], ["O", 0.7191, 0.2417, 0.3658], ["O", 0.1246, 0.523, 0.7504], ["O", 0.4814, 0.6827, 0.5668], ["Sc", 0.4644, 0.7989, 0.4441], ["O", 0.2799, 0.2999, 0.4671], ["Al", 0.1063, 0.2313, 0.4906], ["O", 0.2369, 0.1679, 0.7966], ["Al", 0.1102, 0.7402, 0.827], ["Al", 0.2599, 0.9867, 0.3564], ["Al", 0.2053, 0.1752, 0.3993], ["Sc", 0.0218, 0.3791, 0.5827], ["Al", 0.1115, 0.001, 0.7993], ["O", 0.1009, 0.2025, 0.7226], ["O", 0.6336, 0.4561, 0.6552], ["Al", 0.814, 0.185, 0.4902], ["Al", 0.0284, 0.8058, 0.7057], ["O", 0.7724, 0.2673, 0.6187], ["Sc", 0.348, 0.2061, 0.5701], ["Al", 0.795, 0.1947, 0.3168], ["O", 0.3488, 0.4904, 0.6572], ["Al", 0.5089, 0.0448, 0.4994], ["O", 0.94, 0.9596, 0.7978], ["O", 0.0992, 0.7546, 0.6591], ["O", 0.4103, 0.794, 0.2934], ["Al", 0.85, 0.4765, 0.5153], ["O", 0.8517, 0.9238, 0.3766], ["O", 0.3297, 0.7259, 0.694], ["O", 0.6568, 0.7573, 0.2833], ["O", 0.7826, 0.0753, 0.4401], ["Al", 0.7474, 0.6776, 0.2821], ["O", 0.7428, 0.3177, 0.8815], ["Al", 0.1891, 0.6758, 0.6509], ["Al", 0.9051, 0.0906, 0.3978], ["O", 0.64, 0.7949, 0.8132], ["O", 0.1332, 0.9737, 0.7291], ["Al", 0.3522, 0.4413, 0.4218], ["Al", 0.9181, 0.4338, 0.8654], ["Sc", 0.1165, 0.3748, 0.6955], ["Al", 0.2925, 0.657, 0.7611], ["O", 0.4147, 0.6038, 0.7641], ["Al", 0.5347, 0.2868, 0.6837], ["O", 0.0163, 0.7031, 0.765], ["O", 0.6275, 0.7941, 0.4744], ["O", 0.5008, 0.019, 0.4319], ["O", 0.0006, 0.3513, 0.8874], ["O", 0.86, 0.4039, 0.7981], ["O", 0.8564, 0.5001, 0.7017], ["Al", 0.208, 0.5273, 0.4842], ["O", 0.0965, 0.3832, 0.4475], ["Al", 0.6151, 0.9345, 0.8069], ["O", 0.6948, 0.0288, 0.3], ["O", 0.7071, 0.6721, 0.5866], ["Al", 0.2486, 0.7031, 0.3171], ["O", 0.9203, 0.5161, 0.3715], ["O", 0.7059, 0.528, 0.3209], ["O", 0.614, 0.5714, 0.737], ["Al", 0.9717, 0.5294, 0.7549], ["O", 0.1051, 0.648, 0.2719], ["Al", 0.6968, 0.8051, 0.4098], ["Al", 0.5837, 0.8515, 0.3067], ["O", 0.0292, 0.2384, 0.6266], ["O", 0.4164, 0.0591, 0.321], ["O", 0.4687, 0.1591, 0.5272], ["O", 0.2332, 0.1586, 0.641], ["Al", 0.8011, 0.3253, 0.6862], ["O", 0.405, 0.2722, 0.724], ["Al", 0.5682, 0.6021, 0.8025], ["O", 0.2153, 0.4566, 0.5475], ["O", 0.828, 0.3429, 0.4721], ["O", 0.9516, 0.2327, 0.3533], ["O", 0.2616, 0.7295, 0.5869], ["O", 0.5912, 0.7527, 0.6762], ["Al", 0.6801, 0.7749, 0.5383], ["O", 0.4495, 0.4155, 0.571], ["O", 0.4844, 0.1759, 0.8091], ["O", 0.7419, 0.6778, 0.4163], ["Al", 0.6244, 0.2382, 0.574], ["O", 0.9184, 0.7592, 0.3061], ["O", 0.8287, 0.9131, 0.9007], ["H", 0.8579, 0.3284, 0.2362], ["H", 0.4406, 0.9979, 0.3036], ["H", 0.7284, 0.5258, 0.211], ["H", 0.1239, 0.6938, 0.2381], ["H", 0.8855, 0.0092, 0.9041], ["H", 0.7122, 0.2686, 0.9143], ["H", 0.0971, 0.397, 0.8899], ["H", 0.7801, 0.6127, 0.8504]]}, "definitions": "The barrier for holes is the channel's valence edge less the insulator's, and that for electrons is the insulator's conduction edge less the channel's. By our own rule, the glass's valence edge passes over one filled level for every 20 anions, which in oxides usually puts it 0.2 to 0.7 eV under the highest, and with nitrogen can put it further. Its conduction edge passes over up to as many empty levels that are spread over fewer than ten atoms.", "run_times": ["r²SCAN and HSE06 on the channel in our DFT code, 2 runs (3 to 12 atoms): 24 to 45 s each on 16 vCPUs (AMD EPYC, Intel Xeon).", "melt, quench and vibrations of the glass with PET-MAD, 6 runs (125 atoms): 2,991 to 3,122 s each on 4 vCPUs (AMD EPYC).", "r²SCAN relaxation of the glass in our DFT code, 6 runs (125 atoms): 108 to 453 s each on 16 vCPUs (AMD EPYC, Intel Xeon).", "levels of the glass in our DFT code, once with HSE06 and twice with dielectric-dependent PBE0, 6 runs (125 atoms): 178 to 411 s each on 16 vCPUs (AMD EPYC, Intel Xeon).", "melt and quench of the film with PET-MAD, 16 runs (152 atoms): 2,308 to 3,425 s each on 4 vCPUs (AMD EPYC).", "relaxation of the sheet on the film with PET-MAD and D3, 16 runs (188 atoms): 581 to 938 s each on 4 vCPUs (AMD EPYC).", "r²SCAN+rVV10 relaxation of the stack in our DFT code, 16 runs (188 atoms): 78 to 265 s each on 16 vCPUs (AMD EPYC, Intel Xeon)."]}